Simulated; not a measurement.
{"film": "amorphous Ga–Zn oxide (Ga:Zn = 1:2)", "defect": "a doubly ionised oxygen vacancy", "series": "Oxygen vacancies in whole cells of amorphous In–Ga–Zn oxides, from film to film", "method": "Plane-wave PAW DFT in our DFT code, at the one k-point (¼, ¼, ¼) and at the film's own fixed lattice. r²SCAN found the structures, with the middle of a smooth cutoff at 330 eV in the searches and then at 540 eV. HSE06, DD-PBE0 and HISS are single points at those structures, at 510 eV. DD-PBE0 has 1/ε∞ = 0.302 of exact exchange, by the film's calculated ε∞, and HISS is a double range-separated hybrid. An even number of electrons was relaxed without spin, and then tested for a lower magnetic state in r²SCAN, but not in the hybrids. \"HSE06, relaxed\" has each structure converged again in HSE06. The search alone was at the k-point (½, ½, ½). A site is named by the metals about its O in the perfect film. A vacancy's site is the O's place that is left over when all O are matched to those by the least movement. The vacancy was relaxed at every O, and again with each near O halfway into it. Further starts came from a learned potential, which relaxed nine hard shakes at every O, and annealed the 16 lowest sites for 16 ps at up to 900 K. The neutral vacancy was relaxed at every O and about the lowest ionised forms, with metals drawn together, but had no anneal of its own, which may raise the level. A neutral form counts only if it keeps its electrons, though one that gives them to the conduction band may lie lower. A minimum or a hop wasn't kept if its atoms that move over 0.5 Å (16 or more, for a neutral form) form a chain across the cell, and so join their own images. A glass can relax for good when it's disturbed. So at low or limiting minima the defect was undone and the film relaxed, and any gain of over 0.05 eV was added back there, and at each minimum that is nearer to that film than to the first. That test can miss a gain, so a low site may still owe some of its depth to one. It can also find a gain that a form hadn't taken, which puts that form too high. A vacancy's O was put back in its own place and in other holes, 24 of them for the lowest sites. A minimum's chain across the cell was counted from the first film. But once the search had ended, up to two refused minima of charge +2 were tested further, if they lay over 0.05 eV under the lowest and had no chain as counted from a film that had relaxed for good. Each was kept if it stayed that low after more tests for a gain, and also after allowing for its change against plain vacancies in a cell four times as large. A gain that those tests found was also added back at any kept minimum that is nearer to its film than to every earlier one. The table's energies are r²SCAN single points at 540 eV on the search's structures. An O's lowest minimum may also be one that the search for hops came upon, and the low sites were searched hardest. The cell's lowest were relaxed again at 540 eV. A linear fit of ours, of the hybrids' energies to interatomic distances, then picked any further minima of charge +2 that a hybrid might put under the lowest, and up to three of those were converged too. One was passed over if it lay in another relaxed film, or if its own or a neighbour's undoing showed a gain in r²SCAN, or by that fit one of over half its depth in a hybrid. No value is the fit's. A formation energy has the Fermi level at the same method's conduction edge, with the atoms at rest, counts O from ½O₂ and H from ½H₂, and has Kumagai and Oba's correction for a charge's images, as the mean over the cell's converged structures at that charge. The level is the Fermi level at which the lowest forms that were found at the two charges tie, wherever they lie in the cell. It's counted from that edge, so one in the gap is negative. Lengths, charges and harmonic wavenumbers are r²SCAN's. In, Ga and Zn count as bonded to O within 2.65, 2.35 and 2.5 Å, and to H within 2.45, 2.2 and 2.25. A bond to O is broken or made if it passes that by 0.15 Å on both sides.", "film's_making": "The film is modelled by 7 cubic, periodic and stoichiometric cells of 156 atoms, with no surface and no hydrogen of their own. A learned potential cooled each from a melt, at 30 K/ps from 1,900 to 700 K, at no pressure. Most compositions were cooled more slowly, but those like this one then tend to crystallise. 1 more of this film's cells was dropped for beginning to crystallise. r²SCAN relaxed the cells to zero pressure, though a cube keeps a shear stress of about 1 GPa, and aged them: it put a vacancy (neutral, and +2) or a proton at each O, or a hydride beside each metal atom, relaxed, undid that and relaxed again, and kept any form that was over 0.04 eV lower with no O–O or metal–metal bond. A wider search can still find lower ones. A sputtered or ALD film isn't made so, and its structure may differ.", "known_errors": "In six cells of different compositions, r²SCAN's search for the ionised vacancy went on with more starts at every O, about 65% more hops and a longer anneal at 1,000 K, which lowered the lowest site in two, by 0.05 and 0.15 eV (2 and 10% of the long-range barrier). None of those cells was of lowered density. A minimum that is nearer to several relaxed films than to the first takes the greatest of their gains, which may be too much. At the search's own sites every method takes r²SCAN's gain, which the lowest has in about a third of the cells. Some of a site's depth in a hybrid may be a gain of the film's that r²SCAN lacks. The remaining tests were of defects at single sites in such films. Forms in five compositions were relaxed again in cells eight times as large, in r²SCAN at the lower cutoff and with no new search. Some bare vacancies then gave their electrons to the band, and fell by 0.4 to 1.5 eV (30% of r²SCAN's gap or more), so the small cell can hold forms that a film wouldn't. They were all three neutral ones whose filled level lay within 0.3 eV of the conduction edge, three of 13 from there to 0.7, and seven of nine at +1 within 0.6, but none of 13 deeper forms. With electrons kept at the defect, 39 levels moved by 0.05 eV (root mean square; 4% of that gap), and 81 formation energies by 0.06, but 20 others, in which more than five atoms move over 0.5 Å, by 0.18 (15%). At the same structures, 16 r²SCAN levels differed in VASP by 0.04 eV, and 40 formation energies by 0.07 (root mean squares; 3 and 5% of the gap). From each method's conduction edge, 29 levels lay on average 0.57 eV higher in r²SCAN than in the RPA with G₀W₀'s edge, and 0.40 higher in HSE06 (19 and 14% of G₀W₀'s gap). DD-PBE0's and HISS's differed from the RPA's by 2 and 5% of it (root mean squares), though their gaps are 17% wider.", "lab_check": "We found no measured thermodynamic level or formation energy of this defect in an amorphous film, so those and their trends with composition are unchecked. In crystalline ZnO, each method makes the vacancy deep, with no stable +1 charge, as is observed. Its filled level's depth there was 32% (1.0 eV) less than its absorption peak's energy in HSE06, which misses our bar of 0.8 eV, and 9 to 11% less in DD-PBE0 and HISS. With no bar set, 53 neutral vacancies' filled levels in amorphous InGaZnO₄ were compared with the mean optical depths of states in two sorts of transistor, which were put down to vacancies only by comparison with DFT. On average HSE06's were 17 and 31% too shallow, DD-PBE0's 36 and 13% too deep, and HISS's within 15%. HSE06's gap of amorphous InGaZnO₄ is 21% under measured ones, and DD-PBE0's and HISS's are 8 to 9% over.", "cell": {"name": "cell 4", "atoms": "Ga24 Zn48 O84", "side_Å": 12.56, "film's_density_g/cm³": 5.14, "defects_per_cm³": "5e+20"}, "table_in_r²SCAN": {"columns": "the O that was taken out and its metals; after a plain relaxation, the O whose place is vacant, the furthest move of an atom in Å and the energy; and the energy of the lowest minimum that was found with the first O's place vacant. Energies are in eV, over the table's lowest.", "rows": ["72 GaZn3 72 1.3 1.42 0.89", "73 Ga3 73 1.2 2.28 1.59", "74 Ga2Zn2 148 2.1 1.20 1.04", "75 Ga3 75 1.1 2.74 2.40", "76 GaZn3 76 1.3 1.86 1.44", "77 Ga2Zn2 77 0.8 0.75 0.56", "78 GaZn3 78 0.5 3.29 3.29", "79 Zn4 148 2.0 1.25 1.71", "80 Ga2Zn 80 1.0 2.67 2.67", "81 Ga2Zn 81 0.7 2.54 2.10", "82 Ga2Zn 82 0.8 2.67 2.27", "83 Ga2Zn 83 1.1 2.00 1.86", "84 GaZn3 84 1.0 1.80 1.52", "85 GaZn3 85 1.0 0.82 0.74", "86 Ga2Zn 86 1.3 2.04 1.51", "87 GaZn3 87 1.6 0.80 0.80", "88 GaZn2 88 1.4 2.09 2.09", "89 Zn4 89 1.2 1.95 1.86", "90 Ga3 90 0.8 2.12 2.12", "91 Ga3 91 0.6 3.45 3.45", "92 GaZn2 92 0.8 1.13 1.03", "93 Zn4 93 1.1 1.71 1.02", "94 Ga2Zn 94 1.3 1.37 1.08", "95 GaZn3 95 0.9 1.58 0.99", "96 GaZn3 96 0.9 2.38 2.38", "97 GaZn3 97 0.7 1.16 1.16", "98 GaZn3 98 0.9 1.36 1.22", "99 Zn4 99 1.1 2.24 1.78", "100 GaZn3 100 1.5 1.60 0.53", "101 GaZn3 101 1.1 2.99 2.99", "102 Zn4 102 0.8 1.90 1.48", "103 GaZn2 103 1.7 1.21 0.98", "104 Zn4 104 0.9 1.94 0.98", "105 Ga2Zn 105 1.0 2.39 2.15", "106 GaZn3 100 1.7 1.23 2.23", "107 Ga2Zn 107 1.4 2.37 2.36", "108 Ga2Zn 108 1.0 1.99 1.99", "109 Ga2Zn2 109 0.7 2.75 2.75", "110 Ga2Zn 110 1.1 2.52 1.81", "111 Zn4 111 0.6 2.15 1.68", "112 GaZn3 112 0.9 1.48 1.39", "113 Ga2Zn 113 1.4 1.18 1.18", "114 GaZn2 114 1.2 2.14 2.14", "115 GaZn3 115 1.4 2.42 2.42", "116 GaZn3 116 1.1 0.73 0.64", "117 Zn4 117 0.9 1.83 1.35", "118 GaZn3 139 2.9 0.42 none", "119 Zn4 119 0.9 1.13 0.89", "120 Zn4 120 1.5 1.61 1.61", "121 GaZn2 121 1.1 1.86 1.71", "122 GaZn3 122 0.8 0.95 0.92", "123 Ga2Zn2 123 1.2 0.79 0.77", "124 GaZn2 130 1.7 1.15 0.72", "125 Zn4 143 1.6 2.15 2.16", "126 Zn3 126 1.3 0.68 0.59", "127 Zn3 127 1.5 1.19 1.19", "128 Ga2Zn 128 0.8 3.63 3.46", "129 GaZn2 129 1.5 1.03 0.93", "130 Zn3 130 0.8 1.49 0.53", "131 GaZn3 131 0.7 2.70 1.80", "132 Ga3Zn 132 0.7 0.77 0.00", "133 Ga2Zn 132 2.2 0.79 1.61", "134 Zn4 134 1.6 1.55 1.53", "135 GaZn2 135 1.9 1.39 1.39", "136 Ga2Zn 136 0.8 0.83 0.83", "137 GaZn3 137 0.7 1.41 1.34", "138 GaZn2 138 1.3 1.30 0.89", "139 Zn4 139 1.4 0.49 0.42", "140 Ga2Zn 140 0.8 3.80 3.23", "141 GaZn3 141 0.8 2.17 0.86", "142 Ga2Zn2 142 1.3 2.00 1.31", "143 GaZn3 143 0.9 2.14 2.14", "144 Ga2Zn 144 0.8 2.84 2.84", "145 Ga2Zn 132 2.4 0.77 1.81", "146 Ga2Zn 146 1.4 2.24 2.24", "147 Ga2Zn 98 2.2 1.36 0.82", "148 Zn4 148 1.1 1.20 1.04", "149 Zn4 149 0.5 2.34 2.34", "150 GaZn2 150 0.8 2.54 2.54", "151 GaZn3 151 0.8 2.40 2.40", "152 GaZn3 152 1.9 1.78 1.78", "153 GaZn2 153 1.0 2.35 2.35", "154 Ga2Zn 154 1.3 1.87 0.89", "155 GaZn2 155 1.5 2.40 1.42"], "after_a_plain_relaxation": {"mean_eV": 1.8, "standard_deviation_eV": 0.74, "mean_by_metals_eV": {"Zn3": "1.12 at 3 sites", "Ga2Zn2": "1.50 at 5 sites", "Zn4": "1.70 at 15 sites", "GaZn3": "1.70 at 24 sites", "GaZn2": "1.72 at 12 sites", "Ga2Zn": "2.09 at 20 sites", "Ga3": "2.65 at 4 sites"}}}, "cell's_gap_eV": {"r²SCAN": 1.69, "HSE06": 2.92, "DD-PBE0": 4.14, "HISS": 3.82, "HSE06, relaxed": 2.95}, "lowest_at_charge_+2": [{"site": "O 132 (Ga3Zn)", "its_metals_in_the_perfect_film_(and_how_many_O_each_has)": "Zn at 1.88 Å (3 O), Ga at 1.91 Å (5 O), Ga at 2.04 Å (5 O), Ga at 2.12 Å (5 O)", "film's_change": {"furthest_move": "Zn by 1.67 Å", "move_over_0.5_Å": "5 Zn, 10 O and 2 Ga", "bonds_broken": "3 Ga–O and 4 Zn–O", "bonds_made": "3 Ga–O and 6 Zn–O"}, "atoms_within_3.5_Å_xyz": "O -0.31 -1.79 0.50; Ga -0.35 -1.70 -1.30; Ga 1.30 0.92 -1.57; Ga 0.73 -1.07 1.86; O -0.32 1.68 -1.53; O 1.19 -0.91 -1.86; Zn -2.03 1.17 -0.95; O 1.03 0.72 2.21; O 2.48 1.19 -0.19; O -1.97 -0.81 -1.76; O -3.01 1.31 0.63; O 2.40 -1.79 1.50; Ga 2.61 1.49 1.59; Zn -1.75 -2.54 1.59", "formation_energy_eV": {"r²SCAN": 2.64, "HSE06": 2.96, "DD-PBE0": 4.0, "HISS": 3.84, "HSE06, relaxed": 2.98}}], "lowest_at_charge_0,_from_204_starts": [{"site": "O 87 (GaZn3)", "trapped_electrons": {"of_the_highest_filled_level": "Ga with 3 O has 10% (and gains 0.61 e), Zn with 3 O has 9% (and gains 0.27 e), Zn with 3 O has 9% (and gains 0.38 e)", "closest_of_those_metals": "Zn–Zn at 2.53 Å, against 2.87 in the perfect film"}, "film's_change": {"furthest_move": "Zn by 0.82 Å", "move_over_0.5_Å": "2 Zn", "bonds_broken": "1 Zn–O", "bonds_made": "3 Zn–O"}, "atoms_within_3.5_Å_xyz": "Zn -0.43 1.30 0.80; Zn -1.37 -0.68 -0.46; Ga 0.62 0.57 -1.45; O -0.79 -2.36 0.39; O 2.31 -0.21 -1.50; O 2.19 -0.98 1.69; Zn 0.93 -2.38 1.57; O -3.02 0.12 0.20; O 0.32 -0.51 -3.01; O 1.08 1.59 2.41; O 0.74 2.23 -2.25; O -1.69 1.48 2.37; O -0.41 3.24 0.56; O -2.40 -0.94 -2.11", "formation_energy_eV": {"r²SCAN": 2.97, "HSE06": 2.85, "DD-PBE0": 2.95, "HISS": 3.24, "HSE06, relaxed": 2.83}}, {"site": "O 87 (GaZn3)", "trapped_electrons": {"of_the_highest_filled_level": "Zn with 3 O has 11% (and gains 0.32 e), Ga with 3 O has 11% (and gains 0.54 e), Zn with 3 O has 11% (and gains 0.38 e)", "closest_of_those_metals": "Zn–Zn at 2.48 Å, against 2.87 in the perfect film"}, "film's_change": {"furthest_move": "O by 1.46 Å", "move_over_0.5_Å": "4 O and 3 Zn", "bonds_broken": "1 Ga–O and 1 Zn–O", "bonds_made": "5 Zn–O"}, "atoms_within_3.5_Å_xyz": "Zn -1.32 -0.62 -0.43; Zn -0.44 1.36 0.77; Ga 0.73 0.63 -1.35; O -0.78 -2.37 0.38; O 2.37 0.75 -0.64; O 0.64 -0.72 -2.70; Zn 0.91 -2.42 1.58; O -3.04 0.11 0.19; O 1.09 1.61 2.39; O 2.20 -1.08 1.88; O -0.19 3.20 0.32; O -2.33 -0.96 -2.08; O -1.71 1.58 2.32; O 0.50 2.01 -2.68", "formation_energy_eV": {"r²SCAN": 2.97, "HSE06": 2.81, "DD-PBE0": 2.9, "HISS": 3.1, "HSE06, relaxed": 2.8}}], "level_(+2/0)_from_the_conduction_edge_eV": {"r²SCAN": 0.16, "HSE06": -0.07, "DD-PBE0": -0.55, "HISS": -0.37, "HSE06, relaxed": -0.09}, "methods_agree_on_its_sign": false, "notes": ["The defect was undone at 73 minima of charge +2, and the film gained under 0.05 eV at each."], "run_times": ["rough r²SCAN relaxations of a search, in our DFT code (155 atoms): 34 s on one H100.", "rough r²SCAN relaxations of a search, in our DFT code, 25 runs (155 atoms): 17 to 43 s each on one H200.", "rough r²SCAN relaxations of a search, in our DFT code, 73 runs (155 to 156 atoms): 64 to 3,238 s each on 4 vCPUs (AMD EPYC, Intel Xeon).", "relaxations with a learned potential, and not DFT, 2 runs (155 atoms): 56 to 59 s each on one shared H100.", "anneals by molecular dynamics, and relaxations with a learned potential, and not DFT, 2 runs (155 atoms): 118 to 278 s each on one shared H100.", "r²SCAN single points at the search's sites, with the search for lower states, in our DFT code, 6 runs (155 atoms): 2,202 to 7,465 s each on 8 vCPUs (AMD EPYC, Intel Xeon).", "rough r²SCAN relaxations of a search, in our DFT code, 7 runs (155 atoms): 210 to 612 s each on 8 vCPUs (AMD EPYC, Intel Xeon).", "r²SCAN relaxation and single point, in our DFT code, 4 runs (155 to 156 atoms): 177 to 750 s each on 8 vCPUs (AMD EPYC, Intel Xeon).", "single points in HSE06, DD-PBE0, HISS, with the search for lower states, in our DFT code, 8 runs (155 to 156 atoms): 38 to 61 s each on one H100.", "HSE06 relaxation and single point, in our DFT code, 3 runs (155 to 156 atoms): 20 to 23 s each on one H100.", "single points in r²SCAN, HSE06, DD-PBE0, HISS, with the search for lower states, in our DFT code (156 atoms): 116 s on one H100.", "single points in HSE06, with the search for lower states, in our DFT code (156 atoms): 33 s on one H100.", "single points in HSE06, DD-PBE0, HISS, with the search for lower states, in our DFT code, 7 runs (155 atoms): 545 to 2,296 s each on 16 vCPUs (AMD EPYC, Intel Xeon).", "HSE06 relaxation and single point, in our DFT code (155 atoms): 472 s on 16 vCPUs (AMD EPYC).", "the whole cell's rough r²SCAN force constants, by finite differences, in our DFT code, 9 runs (155 atoms): 4,655 to 13,711 s each on 4 vCPUs (AMD EPYC, Intel Xeon).", "r²SCAN saddle search and single point, in our DFT code, 11 runs (155 atoms): 172 to 914 s each on 8 vCPUs (AMD EPYC, Intel Xeon).", "HSE06 saddle search and single point, in our DFT code, 6 runs (155 atoms): 446 to 1,939 s each on 16 vCPUs (AMD EPYC, Intel Xeon).", "HSE06 saddle search and single point, in our DFT code, 5 runs (155 atoms): 24 to 44 s each on one H100.", "the whole cell's rough r²SCAN force constants, by finite differences, in our DFT code, 3 runs (155 atoms): 129 to 141 s each on one H100.", "the molecule O₂ in each method, in our DFT code (2 atoms): 43 s on one H200."]}